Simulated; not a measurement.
{"formula": "Ba2SrOs3O12", "space_group": "R-3m", "property": "magnetic ground state among collinear orders", "method": {"name": "r²SCAN", "program": "dft", "known_error": "On insulators without a U in our tests, it told rightly whether a magnet has a net moment or is an antiferromagnet in 124 of 135, missed measured ordered moments by 0.4 μB on average, and gave an order to 9 of 22 that really have none. Its competing phases and elements may have used any of our builds. Put on one zero, their energies agreed within 0.13 meV per atom in nine of ten, but about one magnetic run in fifty ended in another state."}, "notes": ["The moments are spins alone, and a site's is that within a sphere whose radius is about 0.4 of its atom's shortest bond.", "A label such as O1 counts that element's sites, in the structure's order.", "This is the lowest state found from 16 collinear starts.", "The ground state leaves out spin–orbit coupling, which may narrow its gap."], "caution": "Some of these results are doubtful; see the notes after them.", "values": {"magnetic_order": "antiferromagnetic", "kind_of_order_is_decided_in_this_method": false, "net_moment_μB_per_formula_unit": 0.0, "site_moments_μB": {"Os": [0.05, -0.05, 0.03, -0.03], "O1": [0.01, -0.01], "O2": [0.06, -0.06, 0.02, -0.02]}}, "structure": {"cell": {"a": 7.296, "c": 16.383}, "sites": [["Ba", "6c", 0, 0, 0.3947], ["Sr", "3a", 0, 0, 0], ["Os", "9d", 0.5, 0, 0.5], ["O", "18h", 0.1357, 0.8643, 0.1442], ["O", "18h", 0.1366, 0.8634, 0.7261]], "relaxed_in": "r²SCAN", "starting_structure": "a calculated one from the Alexandria database"}, "ground_state": {"method": "r²SCAN", "program": "dft", "energy_above_hull_meV_per_atom": null}, "notes_on_the_results": {"notes": ["The magnetic order is undecided, since the lowest states are too close to rank with confidence. The values are for one of them. The spin density's absolute value adds up to 1.54 μB per formula unit, and the moments within atomic spheres, without their signs, to 0.37. Before it's relaxed, this state lies 1.1 meV per atom below the one without spin, and 1.1 on a finer k-mesh. Another pattern of the spins is too close in energy to rank, so the pattern is in doubt, and with it the bands near the Fermi level. DFT often gives a crystal a spread spin that the real one lacks, so that spin, and any gap that it opens, may not be real.", "In its magnetic order, a distortion strains the crystal by up to 0.3% and shifts atoms by up to 0.05 Å, which is averaged out in the structure that is given.", "Its bands and formation energy have no values with spin–orbit coupling, since the run with it ended with other moments than the run without, which may or may not be the coupling's doing.", "The energy above the hull has no value, since the competing phases weren't searched for spins that no one atom holds, which could lower them too. The crystal's state without spin lies at least 31 meV per atom above the hull, by our list of measured and predicted phases in the same method, and perhaps much more."]}}